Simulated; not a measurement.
{"formula": "Mg2Pd8In", "space_group": "C2/m", "property": "optical response and colour of a metal", "method": {"name": "r²SCAN", "program": "dft", "known_error": "In our tests on 21 metals, its reflectance near 633 nm missed the measured one by 4 percentage points in the median, but by 19 to 28 in copper, TiN and AuAl₂, and in an earlier test by 38 in VN."}, "notes": ["The spectrum is that of independent particles, without local fields or spin–orbit coupling. The free electrons' damping isn't calculated, but taken as 0.1 eV. The transitions between bands are smeared by 0.1 eV, and their lifetimes, which would smooth peaks and dips, are left out.", "A reflectance is a flat surface's at normal incidence, and the colour is that of its mirror reflection in daylight. They and ε are means over polarisations. The film is free-standing and has that mean ε, and the sunlight is AM1.5G. The sphere is far smaller than the wavelength, and a value for a range is a mean over photon energy.", "The lowest plasmon is taken as the first energy at which ε₁ rises through zero with an ε₂ under 2, or under 5 if that zero is sharp."], "values": {"unscreened_plasma_energy_of_free_electrons_eV": 4.41, "least_unscreened_plasma_energy_over_polarisations_eV": 3.53, "polarisation_of_plasmon_and_onset": "in the direction in which the crystal conducts best", "lowest_plasmon_eV": null, "interband_onset_eV": null, "reflectance_percent": {"450 nm": 55, "550 nm": 59, "633 nm": 62, "650 nm": 62}, "permittivity_at_633_nm": {"ε1": -7.6, "ε2": 19}, "interband_ε2": {"0.5 eV": 60, "0.75 eV": 49, "1 eV": 42, "1.25 eV": 30, "1.5 eV": 24, "2 eV": 18, "3 eV": 10, "5 eV": 5.4}, "plasmonic_quality_−ε1/ε2_at_633_nm": 0.4, "colour_CIELAB": {"L*": 81, "a*": 0, "b*": 4, "C*": 4}, "sunlight_absorbed_by_an_opaque_piece_percent": 36, "daylight_through_a_10_nm_film_percent": 26, "width_of_hyperbolic_range_eV": 0.0, "absorption_of_a_small_sphere_in_water_um2_per_um3": {"400 to 700 nm": 19, "700 to 1350 nm": 4.9}, "mean_interband_ε2_from_800_to_2500_nm": 40}, "structure": {"cell": {"a": 14.132, "b": 4.053, "c": 6.202, "beta": 105.5}, "sites": [["Mg", "4i", 0.2775, 0, 0.3472], ["Pd", "4i", 0.0956, 0, 0.4599], ["Pd", "4i", 0.1799, 0, 0.9133], ["Pd", "4i", 0.3567, 0, 0.8072], ["Pd", "4i", 0.4579, 0, 0.2751], ["In", "2a", 0, 0, 0]], "relaxed_in": "r²SCAN", "starting_structure": "a calculated one from the Alexandria database"}, "ground_state": {"method": "r²SCAN", "program": "dft", "energy_above_hull_meV_per_atom": 18, "magnetic_order": "none"}, "notes_on_the_results": {"notes": ["The free electrons' plasma energy is 4.41 eV (5.0 nearly perpendicular to the ab plane, 4.6 at 5° from a and 3.5 along b). The plasmon is given for light polarised in the direction in which the crystal conducts best. That polarisation's ε₁ first rises through zero at 7.02 eV, but with an ε₂ of 2.7 that is too damped to count as a plasmon. With such a loss a zero counts only if its width is under a fifth of its energy, and this one's width is 6.68 eV. That polarisation has no plasmon up to 24 eV.", "For light polarised in the direction in which the crystal conducts best, the ε₂ of the transitions between bands is already over 1 at 0.3 eV, the lowest energy that is looked at, so no onset is given.", "At 633 nm, depending on the polarisation, the reflectance runs from 59 to 65%, a contrast of 5 points by the unrounded values.", "The absorption of a small sphere of it in water has no strong, clear peak between 0.5 and 5 eV, but rises to 89 μm² per μm³ by 5 eV. The sphere's plasmon needs ε₁ near −3.5 and a small ε₂.", "From 6.90 eV to 7.06 eV, ε₁ is negative for one polarisation and positive for another, and that is the widest of several such stretches. But to count as hyperbolic it has to be larger in size than ε₂ in both, and no such range is 0.05 eV wide. Within that stretch it comes nearest at 6.99 eV, where ε is −0.09 + 2.6i at 51° from c and 0.08 + 2.7i along b."]}, "run_times": {"this_property": ["r²SCAN single point with independent-particle optics (11 atoms, 392 k-points, 196-point k-mesh for the optics, 182 bands, k·p interpolation between the k-points): 68 s on 16 vCPUs (AMD EPYC)."]}}